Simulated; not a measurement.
{"series": "Added F atoms in amorphous Ga–Zn oxide (Ga:Zn = 2:1)", "what_changes": "the site", "about": "These values are gathered from the members' own records, and the series may have further members that aren't given here. A pair of members is compared in the methods that have both. The methods disagree on it if two put it in opposite orders, each by more than any stated margin, and it's otherwise too close to tell if one is within that margin. Signs are counted likewise. A percentage is null where the mean size is within the margin. Agreement between methods doesn't show that they're right.", "quantities": [{"quantity": "the formation energy at charge −1, in eV", "methods_and_checks": ["Plane-wave PAW DFT in our DFT code, in periodic amorphous cells of about 72 metal atoms that a learned potential quenched and r²SCAN relaxed. r²SCAN found the structures, and the hybrids are single points there. DD-PBE0 has 1/ε∞ of exact exchange, and HISS is a double range-separated hybrid. Each site is an O that was chosen at random, apart from its cell's others. \"HSE06, relaxed\" is no single point, but has each structure converged again in HSE06. At each charge DFT relaxed starting structures about the site. Where a first round of those gave a form of the wanted sort, with an even number of electrons, a learned potential proposed more. The lowest form of that sort was taken, which needn't be the lowest in the cell. Where hops were searched, it then settled, step by step, into any lower minimum that it reaches with its charge kept, either over less than 0.2 eV or, if that minimum is no hop away, by a way no higher than its lowest hop. The film wasn't annealed about it. Only the ion F⁻ was searched, between the film's atoms or in the place of an O that it pushes out. The first starts lay within about 3.5 Å of the chosen O, and were followed wherever they relaxed to. A formation energy has the Fermi level at the same method's conduction edge, counts F from ½F₂ at rest, and has Kumagai and Oba's correction for a charge's images. A site that has no such form, as one that traps nothing, has no value. At 30 sites of ten such defects in three compositions, r²SCAN's search was repeated with up to twice the starts and other random shakes. Of their 55 forms, 51 kept their energy within 0.05 eV. The other four differed by 0.3 to 0.5 eV (20 to 35% of r²SCAN's mean gap), two each way, so a search can miss a lower form. In cells four times as large, relaxed again in r²SCAN at the lower cutoff and with no new search, 55 formation energies moved by 0.13 eV, and 39 levels by 0.12 (root mean squares; both about 9% of that gap). Those of charged added O, of two holes and of two trapped electrons moved by up to 0.5. At the same structures, 16 r²SCAN levels differed in VASP by 0.04 eV, and 47 formation energies by 0.08 (root mean squares; 3 and 6% of that gap). No energy or level of this defect in an amorphous film was compared with a measurement, so those and their trends with composition are unchecked. In crystals, the enthalpies of making ZnF₂ and GaF₃ from their metals' oxides and F₂, with O₂ given off, were compared with measured ones, at 298 K and with r²SCAN's harmonic modes. HSE06's were 2.5% off (0.05 eV for each F; a root mean square), within our bar of 0.2 eV, r²SCAN's and DD-PBE0's 3%, and HISS's 6%. HSE06's gap of amorphous InGaZnO₄ is 21% under measured ones, and DD-PBE0's and HISS's are 8 to 9% over."], "members": [{"member": "cell 1, site 114", "note": "Its own metals are GaZn.", "r²SCAN": -3.64, "HSE06": -3.78, "HSE06, relaxed": -3.8}, {"member": "cell 1, site 127", "note": "Its own metals are GaZn. A form of it settled lower while its hops were searched.", "r²SCAN": -3.26, "HSE06": -3.29, "HSE06, relaxed": -3.31}, {"member": "cell 2, site 149", "note": "Its own metals are Zn4. A form of it settled lower while its hops were searched.", "r²SCAN": -3.78, "HSE06": -3.76, "HSE06, relaxed": -3.79}, {"member": "cell 2, site 156", "note": "Its own metals are GaZn. A form of it settled lower while its hops were searched.", "r²SCAN": -3.55, "HSE06": -3.53, "HSE06, relaxed": -3.56}, {"member": "cell 3, site 167", "note": "Its own metals are Ga2.", "r²SCAN": -3.37, "HSE06": -3.37, "HSE06, relaxed": -3.39}, {"member": "cell 3, site 93", "note": "Its own metals are Ga2."}, {"member": "cell 4, site 104", "note": "Its own metals are Ga.", "r²SCAN": -3.18, "HSE06": -3.23, "HSE06, relaxed": -3.25}, {"member": "cell 4, site 161", "note": "Its own metals are GaZn2.", "r²SCAN": -3.49, "HSE06": -3.52, "HSE06, relaxed": -3.54}, {"member": "cell 5, site 118", "note": "Its own metals are Zn2. A form of it settled lower while its hops were searched.", "r²SCAN": -4.28, "HSE06": -4.45, "HSE06, relaxed": -4.46}, {"member": "cell 5, site 164", "note": "Its own metals are GaZn. A form of it settled lower while its hops were searched.", "r²SCAN": -4.06, "HSE06": -4.08, "HSE06, relaxed": -4.09}, {"member": "cell 6, site 112", "note": "Its own metals are GaZn.", "r²SCAN": -3.31, "HSE06": -3.36, "HSE06, relaxed": -3.37}, {"member": "cell 6, site 79", "note": "Its own metals are Ga2.", "r²SCAN": -3.38, "HSE06": -3.41, "HSE06, relaxed": -3.43}, {"member": "cell 7, site 112", "note": "Its own metals are Ga2.", "r²SCAN": -3.29, "HSE06": -3.27, "HSE06, relaxed": -3.27}, {"member": "cell 7, site 136", "note": "Its own metals are Ga.", "r²SCAN": -3.54, "HSE06": -3.6, "HSE06, relaxed": -3.58}, {"member": "cell 8, site 138", "note": "Its own metals are Zn3. Its defect led to a lower form of the cell.", "r²SCAN": -3.61, "HSE06": -3.65, "HSE06, relaxed": -3.67}, {"member": "cell 8, site 148", "note": "Its own metals are GaZn. A form of it settled lower while its hops were searched.", "r²SCAN": -3.68, "HSE06": -3.74, "HSE06, relaxed": -3.76}]}, {"quantity": "the barrier of the lowest hop found at charge −1 (F moves to another place), in eV"}]}